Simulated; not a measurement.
{"material": "amorphous SiO₂/largely crystalline HfO₂ with an oxide layer of 75% Cs and 25% Ga", "family": "dipole layers between amorphous silica and largely crystalline hafnia", "design": {"dopant": "Ga", "codopant": "Cs", "share": 75}, "added_cations_1e14_per_cm2": {"Cs": 5.44, "Ga": 1.81}, "method": "Learned potentials made this structure. NEP89 quenched the two films, and PET-MAD relaxed them, and then, with every mass set to 25 u, melted the middle of the stack at 5000 K, held it at 3200 K for 4.5 ps, cooled it to 1400 K in 9 ps and then to 100 K, and relaxed it. r²SCAN at 500 eV (PAW, Γ point, dipole correction) then relaxed it for up to 12 steps, towards 0.12 eV/Å. Atoms tagged 0 stayed where the potentials put them, and those tagged 2 moved as one body. The undoped stacks' and crystalline oxides' values were calculated beforehand in the DFT code, with the same PAW files. A threshold shift is the vacuum step of a blank, which is the same stack with a layer of HfO₂, less this stack's.", "check_against_measurements": "This method missed its check: for six elements, differences between mean shifts were 0.32 V off, where 0.25 was allowed and predicting no change gives 0.44. That supports a large change's direction, and not its size. The other quantities are unchecked. No measured shift was compared for Cs. No measured shift was compared for Ga.", "limits": "There is no silicon channel, gate metal or fixed charge, and the layer was put at the interface by hand. The potentials have no explicit long-range electrostatics. PET-MAD's energies favour large dipoles more than r²SCAN's do, so it probably exaggerates differences between layers. The slab's free faces can set its gap. The melt's height is fixed by an assumed volume for each oxide, which the added thickness mostly repeats.", "note": "This is one small glass. Its step scatters from glass to glass by 0.6 to 1.2 V, depending on the layer, so only the mean of many is a prediction. A state's shares are as the DFT code divides it among the atoms, and another division would give other shares.", "zero_of_the_shifts": "The blank only adds HfO₂ to HfO₂, which should shift nothing, yet its vacuum step lies 0.26 ± 0.05 V from that of the stack with no layer, for an unknown cause. So the zero of these shifts is unsure by about that much, and those from the blank were mostly more negative than the measured ones.", "threshold_shift_of_all_cells_V": {"mean": -1.679, "standard_error": 0.126, "cells": 123, "mean_from_the_stack_with_no_layer": -1.419}, "r2SCAN": {"vacuum_step_hafnia_less_silica_eV": 1.937, "slab_gap_eV": 2.264, "highest_filled_state_shares": {"O": 0.95, "Si": 0.0, "Hf": 0.05, "Cs": 0.0, "Ga": 0.0}, "lowest_empty_state_shares": {"O": 0.68, "Si": 0.3, "Hf": 0.0, "Cs": 0.02, "Ga": 0.0}, "threshold_shift_V": -2.484, "largest_force_left_eV_per_angstrom": 0.097, "dopants": {"Cs": {"effective_coordination_number": 4.96, "oxygen_bond_angstrom": 3.055, "share_of_its_oxygens_on_Si": 0.57, "share_of_its_oxygens_on_Hf": 0.39}, "Ga": {"effective_coordination_number": 3.93, "oxygen_bond_angstrom": 1.843, "share_of_its_oxygens_on_Si": 0.14, "share_of_its_oxygens_on_Hf": 0.71}}, "Si_O_Si_bridges": 45, "oxygens_on_one_Si": 5, "O_O_bonds": 0}, "structure_from_the_learned_potentials": {"cell_angstrom": [10.5, 10.5, 30.0], "elements": "O O Si Si O O O O O Si O O O Si Si Si O O Si O Si O O Si O Si O Si O O O O O O O Si Si O Si O Si Si Si O O O Si Si O Si O O O O Si O O Si O O O O O O Si O O O O O Si O Hf O O O O Hf Hf Hf O O O O O Hf O Hf O Hf O O O O Hf Hf O O Hf O O O Hf Hf Hf O O O O Hf O O Hf O O Hf Hf O O O O O O O O Hf O Hf O O O O Hf O O O Hf Hf O Hf O O Hf O Cs O Cs O O Cs Cs O Ga Cs Ga Cs O O", "tags": "01011100010100111110101100111011011000000010000101000001101110110101001122121222111121212111222212121112122211222112112212211112111212212221121211111111111111", "positions_angstrom": [[4.548, 9.423, 6.244], [9.708, 3.361, 9.411], [1.286, 8.733, 8.853], [0.773, 2.958, 9.453], [3.716, 3.315, 14.753], [3.515, 2.755, 12.29], [8.358, 1.677, 8.414], [8.595, 7.397, 7.707], [8.01, 4.345, 7.519], [4.526, 5.414, 10.07], [7.079, 8.586, 5.754], [1.258, 2.64, 10.934], [4.397, 6.359, 8.631], [4.321, 5.8, 7.134], [3.751, 8.287, 13.177], [2.014, 2.141, 12.295], [8.719, 8.534, 10.22], [7.42, 6.174, 13.092], [5.97, 6.02, 12.524], [0.946, 1.65, 8.396], [9.052, 7.41, 9.23], [2.76, 8.645, 8.165], [5.981, 1.458, 9.682], [2.13, 3.679, 14.624], [8.089, 6.135, 5.528], [7.242, 4.876, 6.174], [5.024, 7.292, 12.951], [4.476, 2.14, 9.675], [3.803, 9.258, 11.801], [6.336, 0.711, 5.272], [3.252, 5.666, 11.068], [0.791, 5.869, 11.436], [6.229, 2.314, 7.311], [3.797, 8.979, 14.566], [3.429, 1.978, 19.175], [0.662, 1.818, 6.785], [0.393, 9.435, 6.178], [3.767, 2.085, 8.246], [6.037, 2.273, 5.714], [2.039, 2.406, 6.209], [8.977, 3.139, 7.983], [6.831, 1.205, 8.312], [2.754, 10.264, 11.129], [0.237, 0.528, 5.879], [6.647, 10.227, 7.691], [4.456, 2.57, 5.573], [3.451, 2.866, 6.828], [4.694, 3.173, 13.41], [1.895, 8.942, 5.736], [0.431, 5.749, 9.864], [9.952, 2.892, 6.7], [6.951, 3.549, 5.202], [3.434, 4.455, 7.11], [9.718, 8.455, 5.585], [8.378, 7.651, 6.12], [4.59, 3.759, 9.922], [1.286, 4.552, 9.147], [3.227, 8.516, 6.591], [3.603, 0.958, 10.409], [5.852, 2.135, 13.549], [1.288, 2.638, 13.649], [3.613, 6.975, 6.264], [2.067, 5.038, 13.646], [5.842, 5.91, 10.856], [6.135, 9.835, 6.193], [9.309, 5.874, 9.752], [0.512, 7.299, 9.029], [5.171, 4.698, 13.099], [0.296, 9.447, 7.791], [5.799, 5.492, 6.568], [2.214, 5.933, 12.29], [1.602, 9.49, 10.238], [1.466, 0.151, 23.268], [5.3, 8.905, 22.789], [1.199, 7.177, 21.179], [0.097, 0.155, 24.741], [3.624, 8.803, 19.007], [9.303, 1.9, 24.369], [1.465, 7.151, 23.267], [9.303, 8.899, 24.371], [1.909, 0.522, 17.385], [9.172, 0.166, 20.832], [3.63, 5.451, 19.056], [8.875, 8.8, 19.12], [5.346, 7.154, 24.747], [7.711, 7.148, 19.611], [8.157, 0.15, 24.797], [5.063, 5.395, 20.658], [2.578, 1.901, 22.985], [10.245, 5.405, 20.645], [3.895, 3.71, 20.952], [6.42, 0.072, 21.128], [0.098, 7.154, 24.742], [8.157, 3.651, 24.795], [4.05, 8.899, 24.372], [6.714, 7.151, 23.273], [6.325, 1.88, 19.239], [0.05, 5.407, 22.784], [2.474, 0.02, 19.252], [7.826, 1.901, 22.985], [8.851, 1.847, 19.046], [7.624, 3.438, 17.264], [7.626, 3.738, 19.276], [1.465, 3.651, 23.268], [5.037, 8.902, 20.655], [8.157, 7.15, 24.798], [5.346, 0.153, 24.746], [7.826, 5.402, 22.984], [3.933, 0.111, 20.779], [4.967, 1.908, 20.655], [7.828, 8.9, 22.985], [5.346, 3.653, 24.747], [4.05, 5.4, 24.373], [9.143, 3.658, 20.79], [1.193, 3.656, 21.139], [4.05, 1.9, 24.374], [7.613, 0.074, 19.38], [3.917, 7.15, 20.974], [0.051, 8.905, 22.785], [5.3, 5.406, 22.79], [1.153, 5.512, 19.197], [0.097, 3.652, 24.74], [2.905, 3.652, 24.795], [6.374, 8.775, 19.157], [0.858, 2.548, 18.863], [10.251, 1.953, 20.566], [6.419, 3.727, 21.078], [6.715, 0.15, 23.274], [6.445, 7.123, 21.18], [9.175, 7.162, 21.028], [6.368, 5.51, 19.105], [2.905, 0.15, 24.796], [2.44, 7.141, 19.595], [0.05, 1.906, 22.783], [2.579, 8.901, 22.981], [1.198, 0.277, 20.89], [9.302, 5.401, 24.37], [6.714, 3.651, 23.273], [5.299, 1.906, 22.789], [2.435, 3.776, 19.531], [7.597, 0.192, 17.343], [2.904, 7.151, 24.795], [10.266, 8.928, 20.65], [2.578, 5.401, 22.983], [8.459, 3.62, 14.167], [2.352, 7.433, 12.85], [5.066, 6.557, 16.373], [1.13, 8.774, 19.148], [1.903, 0.527, 12.283], [6.598, 10.231, 12.083], [9.62, 7.884, 12.866], [8.857, 5.515, 19.102], [8.41, 1.805, 17.139], [4.829, 0.72, 16.256], [0.937, 2.048, 17.036], [10.272, 9.116, 16.585], [9.913, 1.621, 16.156], [1.526, 3.612, 16.1]]}, "structure_after_r2SCAN": {"cell_angstrom": [10.5, 10.5, 30.0], "elements": "O O Si Si O O O O O Si O O O Si Si Si O O Si O Si O O Si O Si O Si O O O O O O O Si Si O Si O Si Si Si O O O Si Si O Si O O O O Si O O Si O O O O O O Si O O O O O Si O Hf O O O O Hf Hf Hf O O O O O Hf O Hf O Hf O O O O Hf Hf O O Hf O O O Hf Hf Hf O O O O Hf O O Hf O O Hf Hf O O O O O O O O Hf O Hf O O O O Hf O O O Hf Hf O Hf O O Hf O Cs O Cs O O Cs Cs O Ga Cs Ga Cs O O", "tags": "01011100010100111110101100111011011000000010000101000001101110110101001122121222111121212111222212121112122211222112112212211112111212212221121211111111111111", "positions_angstrom": [[4.548, 9.423, 6.244], [9.707, 3.344, 9.416], [1.286, 8.733, 8.853], [0.78, 2.954, 9.464], [3.769, 3.469, 14.673], [3.593, 2.796, 12.223], [8.358, 1.677, 8.414], [8.595, 7.397, 7.707], [8.01, 4.345, 7.519], [4.564, 5.427, 10.032], [7.079, 8.586, 5.754], [1.275, 2.653, 10.943], [4.397, 6.359, 8.631], [4.321, 5.8, 7.134], [3.789, 8.343, 13.005], [2.097, 2.185, 12.301], [8.755, 8.547, 10.233], [7.487, 6.359, 12.888], [6.03, 6.071, 12.411], [0.946, 1.65, 8.396], [9.035, 7.412, 9.246], [2.76, 8.645, 8.165], [5.987, 1.466, 9.678], [2.2, 3.9, 14.528], [8.089, 6.135, 5.528], [7.242, 4.876, 6.174], [4.958, 7.235, 12.81], [4.49, 2.162, 9.676], [3.868, 9.258, 11.594], [6.336, 0.711, 5.272], [3.265, 5.729, 10.949], [0.792, 5.915, 11.374], [6.229, 2.314, 7.311], [3.909, 9.143, 14.316], [2.867, 3.144, 18.972], [0.662, 1.818, 6.785], [0.393, 9.435, 6.178], [3.767, 2.085, 8.246], [6.037, 2.273, 5.714], [2.039, 2.406, 6.209], [8.977, 3.139, 7.983], [6.831, 1.205, 8.312], [2.768, 10.297, 11.079], [0.237, 0.528, 5.879], [6.647, 10.227, 7.691], [4.456, 2.57, 5.573], [3.451, 2.866, 6.828], [4.767, 3.219, 13.367], [1.895, 8.942, 5.736], [0.417, 5.75, 9.822], [9.952, 2.892, 6.7], [6.951, 3.549, 5.202], [3.434, 4.455, 7.11], [9.718, 8.455, 5.585], [8.378, 7.651, 6.12], [4.629, 3.782, 9.869], [1.264, 4.544, 9.108], [3.227, 8.516, 6.591], [3.573, 1.002, 10.356], [5.874, 2.13, 13.5], [1.395, 2.733, 13.646], [3.613, 6.975, 6.264], [2.2, 5.147, 13.455], [5.902, 5.936, 10.747], [6.135, 9.835, 6.193], [9.296, 5.86, 9.708], [0.512, 7.299, 9.029], [5.351, 4.683, 12.959], [0.296, 9.447, 7.791], [5.799, 5.492, 6.568], [2.245, 6.054, 12.155], [1.577, 9.544, 10.211], [0.842, 1.356, 23.061], [4.677, 10.11, 22.582], [0.58, 8.351, 20.953], [-0.526, 1.36, 24.534], [3.033, 10.001, 18.83], [8.679, 3.106, 24.161], [0.842, 8.356, 23.06], [8.679, 10.104, 24.164], [1.366, 1.505, 17.17], [8.562, 1.367, 20.616], [3.05, 6.607, 18.849], [8.289, 9.997, 18.904], [4.722, 8.359, 24.54], [7.114, 8.351, 19.404], [7.534, 1.356, 24.589], [4.46, 6.588, 20.46], [1.954, 3.106, 22.777], [9.656, 6.61, 20.441], [3.299, 4.892, 20.764], [5.813, 1.287, 20.909], [-0.525, 8.359, 24.534], [7.534, 4.857, 24.588], [3.427, 10.105, 24.165], [6.091, 8.356, 23.066], [5.76, 3.073, 19.032], [-0.573, 6.612, 22.576], [1.879, 1.196, 19.112], [7.202, 3.106, 22.778], [8.292, 3.074, 18.836], [7.031, 4.678, 17.082], [7.054, 4.93, 19.124], [0.842, 4.856, 23.06], [4.444, 10.095, 20.453], [7.534, 8.355, 24.59], [4.723, 1.358, 24.538], [7.203, 6.607, 22.777], [3.326, 1.298, 20.608], [4.388, 3.087, 20.452], [7.205, 10.106, 22.778], [4.723, 4.858, 24.54], [3.426, 6.606, 24.166], [8.55, 4.857, 20.601], [0.583, 4.842, 20.925], [3.427, 3.105, 24.167], [7.038, 1.29, 19.179], [3.302, 8.334, 20.761], [-0.572, 10.111, 22.577], [4.676, 6.611, 22.582], [0.572, 6.664, 18.988], [-0.526, 4.858, 24.532], [2.282, 4.857, 24.588], [5.787, 10.02, 18.94], [0.33, 3.626, 18.681], [9.662, 3.144, 20.39], [5.816, 4.918, 20.867], [6.092, 1.355, 23.066], [5.825, 8.337, 20.95], [8.554, 8.364, 20.82], [5.786, 6.688, 18.914], [2.282, 1.356, 24.588], [1.852, 8.318, 19.389], [-0.573, 3.111, 22.575], [1.956, 10.107, 22.774], [0.583, 1.456, 20.717], [8.678, 6.606, 24.162], [6.09, 4.857, 23.066], [4.676, 3.112, 22.582], [1.864, 4.936, 19.356], [7.126, 1.417, 17.113], [2.281, 8.356, 24.587], [9.663, 10.116, 20.453], [1.954, 6.607, 22.776], [8.544, 3.66, 13.382], [2.342, 7.566, 12.686], [4.701, 6.256, 16.229], [0.535, 9.958, 18.964], [1.988, 0.563, 12.285], [6.624, 10.179, 12.381], [9.725, 7.954, 13.079], [8.273, 6.714, 18.904], [7.857, 3.074, 16.944], [4.384, 0.76, 16.286], [0.459, 3.054, 16.91], [9.606, 10.307, 16.413], [9.408, 2.926, 15.975], [1.516, 4.259, 15.897]]}, "run_times": ["melt and quench of 2 cells with the learned potential PET-MAD, 64 runs (158 atoms): 3,193 to 6,081 s each on 4 vCPUs (AMD EPYC).", "r²SCAN relaxation, 125 runs (158 atoms): 126 to 1,366 s each on 16 vCPUs (AMD EPYC, Intel Xeon).", "HSE06 single point, 4 runs (158 atoms): 643 to 978 s each on 16 vCPUs (AMD EPYC, Intel Xeon)."]}